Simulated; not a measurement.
{"formula": "RhInGa", "space_group": "P-62m", "property": "relaxed structure and formation energy", "method": {"name": "r²SCAN", "program": "dft", "known_error": "On alloys and other crystals with few anions or none in our tests, it missed measured formation enthalpies by 0.05 eV per atom and volumes by 1.5% on average. Its competing phases and elements may have used any of our builds. Put on one zero, their energies agreed within 0.13 meV per atom in nine of ten, but about one magnetic run in fifty ended in another state."}, "notes": ["A learned potential took the relaxation's first steps, and DFT finished it. No distortion of lower symmetry was looked for, except any that an order of spins or orbitals brings, so the crystal may be unstable against one.", "The hull is built from a list of measured and predicted phases of these elements, in the same method. Most of those were relaxed by a learned potential and then loosely by DFT, which in a few left the potential's cell as it was.", "In our tests the cohesive energies of 22 transition metals missed by 0.4 eV per atom on average, and a compound carries its elements' errors in proportion.", "The states at the Fermi level are averaged over about 0.1 eV.", "A label such as Rh1 counts that element's sites, in the structure's order.", "The formation energy is relative to fcc Rh, tetragonal In and α-Ga.", "Our list of phases has no other structure of this formula, so none was compared."], "values": {"formation_energy_eV_per_atom": -0.44, "energy_above_hull_meV_per_atom": 96, "cohesive_energy_eV_per_atom": 4.0, "band_gap_eV": 0.0, "states_at_fermi_level_per_eV_per_atom": 0.29, "unenhanced_sommerfeld_coefficient_mJ_per_K2_per_mol_of_atoms": 0.69, "density_g_per_cm3": 9.4, "volume_Å3_per_atom": 16.92, "magnetic_order": "none", "dimensions_of_bonding": 3, "is_polar": false, "nearest_neighbours_Å": {"Rh–Ga": 2.57, "Rh–In": 2.77}, "neighbours": {"Rh1": "6 Ga at 2.57 Å and 3 In at 2.77 Å", "Rh2": "3 Ga at 2.63 Å and 6 In at 2.80 Å", "In": "5 Rh (1 at 2.77 and 4 at 2.80 Å) and 6 Ga (2 at 2.99 and 4 at 3.02 Å)", "Ga": "4 Rh (2 at 2.57 and 2 at 2.63 Å) and 6 In (2 at 2.99 and 4 at 3.02 Å)"}, "shortest_distances_of_other_pairs_Å": {"Ga–Ga": 3.24, "Rh–Rh": 3.53, "In–In": 3.53}, "lowest_mixture_of_other_formulas": [{"formula": "Rh3Ga5", "space_group": "P-1", "share_of_atoms": 0.444, "formation_energy_eV_per_atom": -0.633, "structure_is_from": "the Materials Project"}, {"formula": "RhIn3", "space_group": "P4_2/mnm", "share_of_atoms": 0.444, "formation_energy_eV_per_atom": -0.392, "structure_is_from": "the Materials Project"}, {"formula": "RhGa", "space_group": "Pm-3m", "share_of_atoms": 0.111, "formation_energy_eV_per_atom": -0.727, "structure_is_from": "the Materials Project"}], "energy_above_that_mixture_meV_per_atom": 96}, "structure": {"cell": {"a": 7.055, "c": 3.533}, "sites": [["Rh", "1a", 0, 0, 0], ["Rh", "2d", "1/3", "2/3", 0.5], ["In", "3f", 0.3925, 0, 0], ["Ga", "3g", 0.735, 0, 0.5]], "relaxed_in": "r²SCAN", "before_relaxation": {"source": "a calculated one from the Alexandria database", "space_group": "P-62m", "cell": {"a": 7.18, "c": 3.509}, "sites": [["Rh", "1a", 0, 0, 0], ["Rh", "2d", "1/3", "2/3", 0.5], ["In", "3f", 0.3918, 0, 0], ["Ga", "3g", 0.7338, 0, 0.5]]}}, "notes_on_the_results": {"notes": ["No lower state came from starting with parallel spins."]}, "run_times": {"relaxation_and_ground_state": ["The learned potential PET-MAD, first guess at the structure, which DFT may not use (9 atoms): 13 s on 4 vCPUs (AMD EPYC).", "r²SCAN single point, 5 runs (9 atoms): from 14 s (250 k-points, light settings) to 29 s (686 k-points) on 4 vCPUs (Intel Xeon), summing to 1.9 min.", "r²SCAN relaxation (9 atoms, 297 k-points, 9 steps): 53 s on 4 vCPUs (Intel Xeon).", "r²SCAN relaxation (9 atoms, 686 k-points, 5 steps): 16 s on 16 vCPUs (Intel Xeon).", "r²SCAN single point with band energies (9 atoms, 396 k-points, bands at 158 k-points): 18 s on 16 vCPUs (Intel Xeon).", "Together these used 21 vCPU-minutes."]}}